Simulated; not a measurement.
{"formula": "ScNiSb", "space_group": "F-43m", "property": "Raman spectrum", "method": {"name": "harmonic modes at Γ, from force constants, Born charges and Raman tensors by perturbation theory in r²SCAN, with Placzek's formula for a powder's areas at 532 nm and 300 K, off resonance", "program": "The DFT code, with our own scripts for the modes, their symmetries and their areas", "known_error": "In our tests on 40 insulators, half of 110 measured Raman lines were met within 1.4%, and nine in ten within 7%; the line of largest area was the one that is measured strongest in 8 of 10 crystals (whose spectra we took from memory), and no efficiency was set against a measured one."}, "notes": ["Strongest means of largest area. Widths aren't calculated, and a narrow line may stand taller.", "Only a few kinds of bond are examined in naming a mode's motion, so it may also stretch others.", "The values leave out spin–orbit coupling."], "caution": "Some of these results are doubtful; see the notes after them.", "values": {"lines_allowed_by_symmetry": 2, "strongest_line_cm-1": 200, "strongest_line_percent_of_area": 62, "strongest_line_efficiency_1e-9_per_cm_per_sr": 3500, "total_efficiency_1e-9_per_cm_per_sr": 5700, "lines": [{"frequency_cm-1": 200, "symmetry": "T2", "area_percent_of_strongest": 100, "kinetic_energy_and_motion": "Ni 57%, Sb 40%; stretches Ni–Sb"}, {"frequency_cm-1": 244, "symmetry": "T2", "area_percent_of_strongest": 61, "kinetic_energy_and_motion": "Sc 77%, Ni 16%"}], "optical_modes_by_where_symmetry_allows_them": {"Raman and infrared": "2T2"}, "mean_electronic_permittivity": 16.59}, "structure": {"cell": {"a": 6.077}, "sites": [["Sc", "4a", 0, 0, 0], ["Ni", "4c", 0.25, 0.25, 0.25], ["Sb", "4b", 0.5, 0.5, 0.5]], "relaxed_in": "r²SCAN", "starting_structure": "a calculated one from the Materials Project"}, "ground_state": {"method": "r²SCAN", "program": "dft", "energy_above_hull_meV_per_atom": 0, "magnetic_order": "none"}, "notes_on_the_results": {"notes": ["With a least direct gap of only 1.33 eV in r²SCAN, the Raman strengths are rough, and in our test a gap of 1.2 eV gave ZnO the wrong strongest line. They grow fast as a gap narrows, so any error in the gap shows in them, and a laser of 2.33 eV that is near the real gap, or above it, gives other strengths, by resonance.", "Polar modes are given at their transverse frequencies, with only the Raman area that is scattered within about 15 cm⁻¹ of those. Their longitudinal and oblique waves scatter at other frequencies, up to 265 cm⁻¹, and are left out of the lines, the total and the shares.", "A separate calculation of its harmonic spectrum, by frozen waves, found no imaginary mode at its own wavevectors.", "The remaining notes are on the crystal's structure and ground state.", "Without spin–orbit coupling, a narrow gap in r²SCAN of a compound of Sb, Te, Hg or Tl can be too wide as well as too narrow."]}, "run_times": {"this_property": ["r²SCAN DFPT Γ-point phonons, permittivity and Born charges with their ground state (3 atoms, 7×7×7 k-mesh, further k-points of its own for the field's response): 14 s on 4 vCPUs (AMD EPYC).", "r²SCAN DFPT Raman tensors and χ⁽²⁾ with their ground state (3 atoms, 6×6×6 k-mesh, 8×8×8 k-mesh for the density and further k-points of its own for the field's response): 28 s on 16 vCPUs (AMD EPYC).", "Together these used 8.4 vCPU-minutes."]}}